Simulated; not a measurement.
{"formula": "Mn2RhPt", "space_group": "P4/mmm", "property": "relaxed structure and formation energy", "method": {"name": "r²SCAN", "program": "dft", "known_error": "On magnetic metals in our tests, it missed measured formation enthalpies by 0.08 eV per atom and volumes by 2% on average. Its competing phases and elements may have used any of our builds. Put on one zero, their energies agreed within 0.13 meV per atom in nine of ten, but about one magnetic run in fifty ended in another state."}, "notes": ["A learned potential took the relaxation's first steps, and DFT finished it. No distortion of lower symmetry was looked for, except any that an order of spins or orbitals brings, so the crystal may be unstable against one.", "The values with spin–orbit coupling rest on a further run, with no atom moved and the spins started along c. All the others leave it out.", "The hull is built from a list of measured and predicted phases of these elements, in the same method. Most of those were relaxed by a learned potential and then loosely by DFT, which in a few left the potential's cell as it was.", "In our tests the cohesive energies of 22 transition metals missed by 0.4 eV per atom on average, and a compound carries its elements' errors in proportion.", "The states at the Fermi level are averaged over about 0.1 eV.", "The formation energy is relative to antiferromagnetic δ-Mn (lower in r²SCAN than its usual form), fcc Rh and fcc Pt.", "r²SCAN can give a metal moments that are too large, or that the real one lacks, and can choose the wrong order.", "r²SCAN's large moments on Mn made several metals' volumes over 5% too large in our tests."], "caution": "Some of these results are doubtful; see the notes after them.", "structure": {"cell": {"a": 3.955, "c": 3.633}, "sites": [["Mn", "2e", 0, 0.5, 0.5], ["Rh", "1a", 0, 0, 0], ["Pt", "1c", 0.5, 0.5, 0]], "relaxed_in": "r²SCAN", "before_relaxation": {"source": "a calculated one from the Open Quantum Materials Database", "space_group": "P4/mmm", "cell": {"a": 4.312, "c": 3.128}, "sites": [["Mn", "2e", 0, 0.5, 0.5], ["Rh", "1a", 0, 0, 0], ["Pt", "1c", 0.5, 0.5, 0]]}}, "values": {"formation_energy_eV_per_atom": -0.597, "energy_above_hull_meV_per_atom": 1, "cohesive_energy_eV_per_atom": 4.99, "band_gap_eV": 0.0, "states_at_fermi_level_per_eV_per_atom": 0.89, "unenhanced_sommerfeld_coefficient_mJ_per_K2_per_mol_of_atoms": 2.09, "density_g_per_cm3": 11.92, "volume_Å3_per_atom": 14.21, "magnetic_order": "antiferromagnetic", "kind_of_order_is_decided_in_this_method": true, "net_moment_μB_per_formula_unit": 0.0, "formation_energy_with_spin_orbit_eV_per_atom": -0.59, "band_gap_with_spin_orbit_eV": 0.0, "states_at_fermi_level_with_spin_orbit_per_eV_per_atom": 0.84, "dimensions_of_bonding": 3, "is_polar": false, "nearest_neighbours_Å": {"Mn–Pt": 2.69, "Mn–Rh": 2.69}, "neighbours": {"Mn": "4 Rh at 2.69 Å, 4 Pt at 2.69 Å and 4 Mn at 2.80 Å [cuboctahedron]", "Rh": "8 Mn at 2.69 Å and 4 Pt at 2.80 Å [cuboctahedron]", "Pt": "8 Mn at 2.69 Å and 4 Rh at 2.80 Å [cuboctahedron]"}, "shortest_distances_of_other_pairs_Å": {"Rh–Rh": 3.63, "Pt–Pt": 3.63}, "lowest_mixture_of_other_formulas": [{"formula": "Mn4Rh3Pt", "space_group": "R-3m", "share_of_atoms": 0.667, "formation_energy_eV_per_atom": -0.518, "structure_is_by_analogy": true}, {"formula": "MnPt", "space_group": "P4/mmm", "share_of_atoms": 0.333, "formation_energy_eV_per_atom": -0.76, "structure_is_from": "the Materials Project"}], "energy_above_that_mixture_meV_per_atom": 1}, "notes_on_the_results": {"notes": ["The crystal's relaxation moved far from the starting structure.", "Another structure of this formula, one from the Materials Project in space group Fm-3m, lies 7 meV per atom above the crystal."]}, "run_times": {"relaxation_and_ground_state": ["The learned potential PET-OMat, first guess at the structure, which DFT may not use (4 atoms): 9 s on 4 vCPUs (AMD EPYC).", "r²SCAN single point, 26 runs (spin-polarised): from 5 s (4 atoms, 144 k-points) to 57 s (16 atoms, 160 k-points, light settings) on 4 vCPUs (Intel Xeon), summing to 10 min.", "r²SCAN single point, 2 runs (16 atoms, 1,296 k-points, spin-polarised): 53 to 71 s each on 16 vCPUs (Intel Xeon).", "r²SCAN relaxation, 3 runs (4 atoms, spin-polarised): from 27 s (648 k-points, 4 steps) to 33 s (640 k-points, 12 steps) on 4 vCPUs (Intel Xeon), summing to 89 s.", "r²SCAN relaxation, 11 runs (spin-polarised): from 10 s (4 atoms, 640 k-points, 4 steps) to 2.8 min (16 atoms, 1,296 k-points, 11 steps) on 16 vCPUs, summing to 7.9 min.", "r²SCAN single point with band energies (4 atoms, 3,600 k-points, bands at 585 k-points, spin-polarised): 15 s on 16 vCPUs (Intel Xeon).", "r²SCAN single point with density of states (4 atoms, 2,662 k-points, spin-polarised): 18 s on 16 vCPUs (Intel Xeon).", "r²SCAN+SOC single point with density of states (4 atoms, 2,662 k-points): 29 s on 16 vCPUs (Intel Xeon).", "Together these used 3.7 vCPU-hours."]}}